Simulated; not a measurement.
{"series": "Atoms on a site of Se, in monolayer WSe₂ under 2% biaxial compression", "what_changes": "what is put in", "about": "These values are gathered from the members' own records, and the series may have further members that aren't given here. A pair of members is compared in the methods that have both. The methods disagree on it if two put it in opposite orders, each by more than any stated margin, and it's otherwise too close to tell if one is within that margin. Signs are counted likewise. A percentage is null where the mean size is within the margin. Agreement between methods doesn't show that they're right.", "quantities": [{"quantity": "the neutral defect's formation energy, with every element from its own phase, in eV", "methods_and_checks": ["Plane-wave DFT, of single defects or pairs in free-standing monolayers, in cells of 72 to 252 sites at Γ, with no spin–orbit coupling. Each charge's lowest shape and spin was searched for, and charged cells are corrected to a lone defect. HSE06, r²SCAN+rVV10 and rev-vdW-DF2 are relaxed on their own lattices. The screened hybrid, whose exact exchange follows the sheet's screening, is a single point on HSE06's structure. X_Y is X on a site of Y, v a vacancy, ad an adatom and i an interstitial. The levels missed their lab check, by about 15% of the gap against 12 that were measured on substrates, and ordered those no better than chance. HSE06's type of doping was right in 24 of 26 cases. No formation energy was checked against a measurement."], "members": [{"member": "v_Se", "HSE06": 2.47, "r²SCAN+rVV10": 2.45, "rev-vdW-DF2": 2.27}, {"member": "H_Se", "HSE06": 2.32, "r²SCAN+rVV10": 2.27, "rev-vdW-DF2": 2.19}, {"member": "B_Se", "HSE06": 3.53, "r²SCAN+rVV10": 3.41, "rev-vdW-DF2": 3.23}, {"member": "C_Se", "HSE06": 3.23, "r²SCAN+rVV10": 3.01, "rev-vdW-DF2": 2.82}, {"member": "N_Se", "HSE06": 1.39, "r²SCAN+rVV10": 0.94, "rev-vdW-DF2": 0.84}, {"member": "O_Se", "HSE06": -1.71, "r²SCAN+rVV10": -2.11, "rev-vdW-DF2": -2.16}, {"member": "F_Se", "HSE06": -0.31, "r²SCAN+rVV10": -0.73, "rev-vdW-DF2": -0.6}, {"member": "Si_Se", "HSE06": 3.46, "r²SCAN+rVV10": 3.43, "rev-vdW-DF2": 3.15}, {"member": "P_Se", "note": "The defect overlaps its images, so this value depends on the cell's size. In r²SCAN+rVV10 it moves by +0.14 eV from Γ to the zone's boundary. In r²SCAN+rVV10 and rev-vdW-DF2 a carrier spreads over the cell, unlike in HSE06.", "HSE06": 1.59, "r²SCAN+rVV10": 1.47, "rev-vdW-DF2": 1.3}, {"member": "S_Se", "HSE06": -0.48, "r²SCAN+rVV10": -0.54, "rev-vdW-DF2": -0.58}, {"member": "Cl_Se", "HSE06": 1.46, "r²SCAN+rVV10": 1.04, "rev-vdW-DF2": 0.97}, {"member": "Ge_Se", "HSE06": 3.23, "r²SCAN+rVV10": 3.19, "rev-vdW-DF2": 2.86}, {"member": "As_Se", "HSE06": 1.82, "r²SCAN+rVV10": 1.73, "rev-vdW-DF2": 1.6}, {"member": "Br_Se", "HSE06": 1.96, "r²SCAN+rVV10": 1.84, "rev-vdW-DF2": 1.75}, {"member": "Sb_Se", "HSE06": 2.43, "r²SCAN+rVV10": 2.39, "rev-vdW-DF2": 2.21}, {"member": "Te_Se", "HSE06": 0.97, "r²SCAN+rVV10": 1.0, "rev-vdW-DF2": 0.94}, {"member": "I_Se", "HSE06": 2.64, "r²SCAN+rVV10": 2.57, "rev-vdW-DF2": 2.4}, {"member": "W_Se", "note": "At the charge 0 the same atoms were 0.2 eV lower as another defect, in HSE06, which isn't counted.", "HSE06": 6.25, "r²SCAN+rVV10": 6.3, "rev-vdW-DF2": 6.02}, {"member": "Au_Se", "HSE06": 3.34, "r²SCAN+rVV10": 3.43, "rev-vdW-DF2": 3.11}], "agreement": {"margin": 0.1, "all methods": {"on_each_member's_sign": {"agree": 19, "disagree": 0}, "on_each_pair's_order": {"agree": 160, "disagree": 1, "too_close_to_tell": 10}}, "r²SCAN+rVV10 against HSE06": {"on_each_member's_sign": {"agree": 19, "disagree": 0}, "on_each_pair's_order": {"agree": 162, "disagree": 1, "too_close_to_tell": 8}, "mean_difference": -0.132, "mean_absolute_difference_as_percent_of_the_mean_size": 6.4, "mean_absolute_difference_in_changes_between_members_as_percent_of_their_mean_size": 9.5}, "rev-vdW-DF2 against HSE06": {"on_each_member's_sign": {"agree": 19, "disagree": 0}, "on_each_pair's_order": {"agree": 161, "disagree": 0, "too_close_to_tell": 10}, "mean_difference": -0.277, "mean_absolute_difference_as_percent_of_the_mean_size": 11.8, "mean_absolute_difference_in_changes_between_members_as_percent_of_their_mean_size": 7.8}}}, {"quantity": "the (+1/0) level, in eV above the middle of each method's own gap", "methods_and_checks": ["Plane-wave DFT, of single defects or pairs in free-standing monolayers, in cells of 72 to 252 sites at Γ, with no spin–orbit coupling. Each charge's lowest shape and spin was searched for, and charged cells are corrected to a lone defect. HSE06, r²SCAN+rVV10 and rev-vdW-DF2 are relaxed on their own lattices. The screened hybrid, whose exact exchange follows the sheet's screening, is a single point on HSE06's structure. X_Y is X on a site of Y, v a vacancy, ad an adatom and i an interstitial. The levels missed their lab check, by about 15% of the gap against 12 that were measured on substrates, and ordered those no better than chance. HSE06's type of doping was right in 24 of 26 cases. No formation energy was checked against a measurement."], "members": [{"member": "v_Se", "note": "No such level was found in or near the gap."}, {"member": "H_Se", "note": "HSE06's gap is 2.15 eV.", "HSE06": -0.46, "screened hybrid": -0.45, "r²SCAN+rVV10": -0.45, "rev-vdW-DF2": -0.38}, {"member": "B_Se", "note": "HSE06's gap is 2.15 eV.", "HSE06": -1.19, "screened hybrid": -1.16, "r²SCAN+rVV10": -1.1, "rev-vdW-DF2": -0.99}, {"member": "C_Se", "note": "No such level was found in or near the gap."}, {"member": "N_Se", "note": "HSE06's gap is 2.15 eV. At the charge +1 the carrier is lower when spread over the cell in HSE06, where a higher state that holds it is counted.", "HSE06": -1.4, "screened hybrid": -1.36, "r²SCAN+rVV10": -1.25, "rev-vdW-DF2": -1.13}, {"member": "O_Se", "note": "No such level was found in or near the gap."}, {"member": "F_Se", "note": "HSE06's gap is 2.15 eV.", "HSE06": -0.05, "screened hybrid": -0.01, "r²SCAN+rVV10": 0.0, "rev-vdW-DF2": 0.02}, {"member": "Si_Se", "note": "HSE06's gap is 2.15 eV. The defect overlaps its images, so this value depends on the cell's size. In r²SCAN+rVV10 it moves by -0.16 eV from Γ to the zone's boundary.", "HSE06": -1.31, "screened hybrid": -1.21, "r²SCAN+rVV10": -1.14, "rev-vdW-DF2": -1.11}, {"member": "P_Se", "note": "No such level was found in or near the gap."}, {"member": "S_Se", "note": "No such level was found in or near the gap."}, {"member": "Cl_Se", "note": "HSE06's gap is 2.15 eV.", "HSE06": 0.33, "screened hybrid": 0.32, "r²SCAN+rVV10": 0.31, "rev-vdW-DF2": 0.26}, {"member": "Ge_Se", "note": "HSE06's gap is 2.15 eV.", "HSE06": -1.02, "screened hybrid": -1.03, "r²SCAN+rVV10": -1.0, "rev-vdW-DF2": -0.84}, {"member": "As_Se", "note": "HSE06's gap is 2.15 eV. The defect overlaps its images, so this value depends on the cell's size.", "HSE06": -1.28, "screened hybrid": -1.24}, {"member": "Br_Se", "note": "HSE06's gap is 2.15 eV.", "HSE06": 0.28, "screened hybrid": 0.26, "r²SCAN+rVV10": 0.25, "rev-vdW-DF2": 0.22}, {"member": "Sb_Se", "note": "HSE06's gap is 2.15 eV.", "HSE06": -1.19, "screened hybrid": -1.16, "r²SCAN+rVV10": -1.1, "rev-vdW-DF2": -1.01}, {"member": "Te_Se", "note": "No such level was found in or near the gap."}, {"member": "I_Se", "note": "HSE06's gap is 2.15 eV.", "HSE06": 0.2, "screened hybrid": 0.18, "r²SCAN+rVV10": 0.17, "rev-vdW-DF2": 0.15}, {"member": "W_Se", "note": "HSE06's gap is 2.15 eV. At the charge 0 the same atoms were 0.2 eV lower as another defect, in HSE06, which isn't counted.", "HSE06": -0.31, "screened hybrid": -0.26, "r²SCAN+rVV10": -0.26, "rev-vdW-DF2": -0.23}, {"member": "Au_Se", "note": "HSE06's gap is 2.15 eV.", "HSE06": -0.21, "screened hybrid": -0.2, "r²SCAN+rVV10": -0.2, "rev-vdW-DF2": -0.16}], "agreement": {"margin": 0.1, "all methods": {"on_each_member's_sign": {"agree": 12, "disagree": 0, "too_close_to_tell": 1}, "on_each_pair's_order": {"agree": 66, "disagree": 0, "too_close_to_tell": 12}}, "screened hybrid against HSE06": {"on_each_member's_sign": {"agree": 12, "disagree": 0, "too_close_to_tell": 1}, "on_each_pair's_order": {"agree": 68, "disagree": 0, "too_close_to_tell": 10}, "mean_difference": 0.0223, "mean_absolute_difference_as_percent_of_the_mean_size": 4.4, "mean_absolute_difference_in_changes_between_members_as_percent_of_their_mean_size": 4.9}, "r²SCAN+rVV10 against HSE06": {"on_each_member's_sign": {"agree": 11, "disagree": 0, "too_close_to_tell": 1}, "on_each_pair's_order": {"agree": 57, "disagree": 0, "too_close_to_tell": 9}, "mean_difference": 0.0467, "mean_absolute_difference_as_percent_of_the_mean_size": 9.1, "mean_absolute_difference_in_changes_between_members_as_percent_of_their_mean_size": 10.0}, "rev-vdW-DF2 against HSE06": {"on_each_member's_sign": {"agree": 11, "disagree": 0, "too_close_to_tell": 1}, "on_each_pair's_order": {"agree": 60, "disagree": 0, "too_close_to_tell": 6}, "mean_difference": 0.0942, "mean_absolute_difference_as_percent_of_the_mean_size": 18.7, "mean_absolute_difference_in_changes_between_members_as_percent_of_their_mean_size": 17.2}}}, {"quantity": "the (0/-1) level, in eV above the middle of each method's own gap", "methods_and_checks": ["Plane-wave DFT, of single defects or pairs in free-standing monolayers, in cells of 72 to 252 sites at Γ, with no spin–orbit coupling. Each charge's lowest shape and spin was searched for, and charged cells are corrected to a lone defect. HSE06, r²SCAN+rVV10 and rev-vdW-DF2 are relaxed on their own lattices. The screened hybrid, whose exact exchange follows the sheet's screening, is a single point on HSE06's structure. X_Y is X on a site of Y, v a vacancy, ad an adatom and i an interstitial. The levels missed their lab check, by about 15% of the gap against 12 that were measured on substrates, and ordered those no better than chance. HSE06's type of doping was right in 24 of 26 cases. No formation energy was checked against a measurement."], "members": [{"member": "v_Se", "note": "HSE06's gap is 2.15 eV.", "HSE06": 0.71, "screened hybrid": 0.7, "r²SCAN+rVV10": 0.7, "rev-vdW-DF2": 0.76}, {"member": "H_Se", "note": "HSE06's gap is 2.15 eV. At the charge -1, r²SCAN+rVV10 has another shape or spin than HSE06, and rev-vdW-DF2 starts from that.", "HSE06": 0.55, "screened hybrid": 0.56, "r²SCAN+rVV10": 0.54, "rev-vdW-DF2": 0.51}, {"member": "B_Se", "note": "HSE06's gap is 2.15 eV.", "HSE06": -0.34, "screened hybrid": -0.3, "r²SCAN+rVV10": -0.27, "rev-vdW-DF2": -0.2}, {"member": "C_Se", "note": "HSE06's gap is 2.15 eV.", "HSE06": 0.12, "screened hybrid": 0.09, "r²SCAN+rVV10": 0.13, "rev-vdW-DF2": 0.23}, {"member": "N_Se", "note": "HSE06's gap is 2.15 eV.", "HSE06": -0.31, "screened hybrid": -0.29, "r²SCAN+rVV10": -0.25, "rev-vdW-DF2": -0.2}, {"member": "O_Se", "note": "No such level was found in or near the gap."}, {"member": "F_Se", "note": "HSE06's gap is 2.15 eV.", "HSE06": 0.8, "screened hybrid": 0.77, "r²SCAN+rVV10": 0.71, "rev-vdW-DF2": 0.55}, {"member": "Si_Se", "note": "HSE06's gap is 2.15 eV.", "HSE06": -0.26, "screened hybrid": -0.3, "r²SCAN+rVV10": -0.26, "rev-vdW-DF2": -0.09}, {"member": "P_Se", "note": "HSE06's gap is 2.15 eV. The defect overlaps its images, so this value depends on the cell's size. In r²SCAN+rVV10 it moves by -0.14 eV from Γ to the zone's boundary. In r²SCAN+rVV10, rev-vdW-DF2 and r²SCAN+rVV10 with spin–orbit coupling a carrier spreads over the cell, unlike in HSE06.", "HSE06": -0.57, "screened hybrid": -0.52, "r²SCAN+rVV10": -0.44, "rev-vdW-DF2": -0.34}, {"member": "S_Se", "note": "No such level was found in or near the gap."}, {"member": "Cl_Se", "note": "HSE06's gap is 2.15 eV.", "HSE06": 0.89, "screened hybrid": 0.82, "r²SCAN+rVV10": 0.75, "rev-vdW-DF2": 0.7}, {"member": "Ge_Se", "note": "HSE06's gap is 2.15 eV.", "HSE06": 0.06, "screened hybrid": 0.06, "r²SCAN+rVV10": 0.05, "rev-vdW-DF2": 0.1}, {"member": "As_Se", "note": "HSE06's gap is 2.15 eV. In r²SCAN+rVV10 with spin–orbit coupling a carrier spreads over the cell, unlike in HSE06.", "HSE06": -0.52, "screened hybrid": -0.49, "r²SCAN+rVV10": -0.42, "rev-vdW-DF2": -0.32}, {"member": "Br_Se", "note": "HSE06's gap is 2.15 eV. At the charge -1, r²SCAN+rVV10 has another shape or spin than HSE06, and rev-vdW-DF2 starts from that.", "HSE06": 0.88, "screened hybrid": 0.81, "r²SCAN+rVV10": 0.75, "rev-vdW-DF2": 0.67}, {"member": "Sb_Se", "note": "HSE06's gap is 2.15 eV.", "HSE06": -0.31, "screened hybrid": -0.27, "r²SCAN+rVV10": -0.26, "rev-vdW-DF2": -0.18}, {"member": "Te_Se", "note": "No such level was found in or near the gap."}, {"member": "I_Se", "note": "HSE06's gap is 2.15 eV. At the charge -1 the same atoms were 0.4 eV lower as another defect, in HSE06, which isn't counted.", "HSE06": 0.99, "screened hybrid": 0.93}, {"member": "W_Se", "note": "HSE06's gap is 2.15 eV. At the charge -1, r²SCAN+rVV10 has another shape or spin than HSE06, and rev-vdW-DF2 starts from that. At the charge 0 the same atoms were 0.2 eV lower as another defect, in HSE06, which isn't counted.", "HSE06": 0.75, "screened hybrid": 0.73, "r²SCAN+rVV10": 0.7, "rev-vdW-DF2": 0.63}, {"member": "Au_Se", "note": "HSE06's gap is 2.15 eV.", "HSE06": 0.76, "screened hybrid": 0.78, "r²SCAN+rVV10": 0.77, "rev-vdW-DF2": 0.8}], "agreement": {"margin": 0.1, "all methods": {"on_each_member's_sign": {"agree": 13, "disagree": 0, "too_close_to_tell": 3}, "on_each_pair's_order": {"agree": 95, "disagree": 1, "too_close_to_tell": 24}}, "screened hybrid against HSE06": {"on_each_member's_sign": {"agree": 14, "disagree": 0, "too_close_to_tell": 2}, "on_each_pair's_order": {"agree": 98, "disagree": 0, "too_close_to_tell": 22}, "mean_difference": -0.0075, "mean_absolute_difference_as_percent_of_the_mean_size": 6.1, "mean_absolute_difference_in_changes_between_members_as_percent_of_their_mean_size": 7.1}, "r²SCAN+rVV10 against HSE06": {"on_each_member's_sign": {"agree": 14, "disagree": 0, "too_close_to_tell": 1}, "on_each_pair's_order": {"agree": 82, "disagree": 0, "too_close_to_tell": 23}, "mean_difference": -0.000667, "mean_absolute_difference_as_percent_of_the_mean_size": 11.1, "mean_absolute_difference_in_changes_between_members_as_percent_of_their_mean_size": 13.9}, "rev-vdW-DF2 against HSE06": {"on_each_member's_sign": {"agree": 13, "disagree": 0, "too_close_to_tell": 2}, "on_each_pair's_order": {"agree": 81, "disagree": 1, "too_close_to_tell": 23}, "mean_difference": 0.0273, "mean_absolute_difference_as_percent_of_the_mean_size": 25.9, "mean_absolute_difference_in_changes_between_members_as_percent_of_their_mean_size": 27.4}}}]}